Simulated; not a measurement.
{"formula": "Cs3OsF7", "space_group": "P4/mbm", "property": "magnetic ground state among collinear orders", "method": {"name": "r²SCAN", "program": "dft", "known_error": "On insulators without a U in our tests, it told rightly whether a magnet has a net moment or is an antiferromagnet in 124 of 135, missed measured ordered moments by 0.4 μB on average, and gave an order to 9 of 22 that really have none. Its competing phases and elements may have used any of our builds. Put on one zero, their energies agreed within 0.13 meV per atom in nine of ten, but about one magnetic run in fifty ended in another state."}, "notes": ["The moments are spins alone, and a site's is that within a sphere whose radius is about 0.4 of its atom's shortest bond. That holds only a third to three quarters of a 4d or 5d ion's spin.", "A label such as F2 counts that element's sites, in the structure's order.", "The values with spin–orbit coupling rest on a further run, with no atom moved and the spins started along c. All the others leave it out.", "The magnetic orders were compared without spin–orbit coupling, which is strong on Os, and can change which is lowest."], "caution": "Some of these results are doubtful; see the notes after them.", "values": {"magnetic_order": "ferromagnetic", "kind_of_order_is_decided_in_this_method": false, "net_moment_μB_per_formula_unit": 2.0, "magnetisation_T": 0.1, "site_moments_μB": {"Os": 1.02, "F2": 0.04, "F3": 0.07}, "with_spin_orbit": {"sizes_of_spin_moments_μB": {"Os": 0.94}, "net_spin_moment_μB_per_formula_unit": 1.86}, "without_it_on_the_same_k_points": {"sizes_of_spin_moments_μB": {"Os": 1.02}, "net_spin_moment_μB_per_formula_unit": 2.0}, "list_of_orders": [{"order": "spins opposed in none of the Os–Os pairs at 6.02 Å and all at 6.26 Å", "energy_meV_per_magnetic_atom": -0.3}, {"order": "spins opposed in half of the Os–Os pairs at 6.02 Å and all at 6.26 Å", "energy_meV_per_magnetic_atom": -0.2}, {"order": "spins opposed in all of the Os–Os pairs at 6.02 Å and all at 6.26 Å", "energy_meV_per_magnetic_atom": -0.1}, {"order": "parallel spins", "energy_meV_per_magnetic_atom": 0}]}, "structure": {"cell": {"a": 8.517, "c": 6.265}, "sites": [["Cs", "2a", 0, 0, 0], ["Cs", "4h", 0.189, 0.689, 0.5], ["Os", "2d", 0, 0.5, 0], ["F", "2b", 0, 0, 0.5], ["F", "4g", 0.1636, 0.6636, 0], ["F", "8k", 0.3856, 0.8856, 0.218]], "relaxed_in": "r²SCAN", "starting_structure": "a calculated one from the Alexandria database"}, "ground_state": {"method": "r²SCAN", "program": "dft", "energy_above_hull_meV_per_atom": 0}, "notes_on_the_results": {"notes": ["By their coarse meshes of k-points, the list's energies can be several meV off.", "The lowest orders that were compared lie within 1 meV per magnetic atom of each other, so in this method the crystal would order only below about 10 K, if at all, unless other pairs of spins couple more strongly.", "The magnetic order is undecided, since the lowest states are too close to rank with confidence. One of them has opposed spins and no net moment, and the values are for another.", "No state is clearly lower than this one, of those found from seven collinear starts. The list's distances and energies, per Os, are from rougher runs with fewer k-points, on the structure relaxed from parallel spins. With the full k-points, and relaxed only where that promised a gain, the best other state lies 0.2 meV per Os lower. That is so slight that parallel spins are shown by convention. The gap depends on the order: in r²SCAN and on the same k-points, another state, with opposed spins and no net moment, has a gap that is 0.06 eV wider. The list leaves out further states, from +0.1 up.", "Without a U, the gap in r²SCAN of a compound with moments on an open d shell can be several times too narrow.", "By the formula's charges, its Os has four 5d electrons, and in an octahedron spin–orbit coupling usually leaves such an ion with no moment (J = 0). So the real crystal may well have no moments on Os, and no order of them. In our tests K₂OsBr₆ and Ba₂YIrO₆ kept their moments even with the coupling, though both are really non-magnetic (Warzanowski et al., doi:10.1103/PhysRevB.108.125120, 2023; and Hammerath et al., arXiv:1707.06027, 2017)."]}}